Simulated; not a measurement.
{"material": "amorphous Al₁O₀.₃₃N₀.₇₈ on Si", "family": "amorphous insulators on silicon, germanium and other cubic channels", "design": {"channel": "Si", "host": "Al", "guest": null, "share": 0.3, "nitrogen": 0.7}, "what": "one periodic stack of amorphous Al₁O₀.₃₃N₀.₇₈ and Si(001), with two interfaces", "formula": "Al74N66O28Si88", "method": "A stack is periodic, with two abrupt interfaces on Si(001), and has no native oxide, interlayer, hydrogen or fixed charge. The insulator has just enough extra anions to take the electrons of the faces' cut bonds. The insulator was melted and quenched between the faces by the learned potential PET-MAD, with every mass set to 25 u, under restraints that keep the channel whole, its back bonds free of anions, the anions apart and the film unpolarised. Then r²SCAN relaxed it for up to about eight steps at one k-point, with the channel's inner planes held, and lined up the two sides by the potentials at their atoms. The insulator's edges are medians over 6 cells of the glass alone, which PET-MAD quenched and r²SCAN relaxed. They are from PBE0 with 1/ε∞ of exact exchange, in one snapshot of PET-MAD's zero-point and 300 K vibrations. The channel's edges are HSE06's at r²SCAN's lattice, with the valence edge raised as spin–orbit coupling raises r²SCAN's. The code is our DFT code, but for the channel's lattice and spin–orbit shift and the glass's ε∞, which are VASP's.", "check_against_measurements": {"summary": "This method failed its check, against internal photoemission from one group on 12 channels and photoemission from seven groups on silicon. Between channels, a change in the insulator's conduction edge over the channel's valence edge was 0.68 eV off (root mean square), where 0.5 was allowed and predicting no change gives 0.70. A change of insulator was 0.69 eV off for electrons, against 0.64, and 0.87 for holes, against 0.92. Without silica, both were about twice as far off as predicting no change. Against internal photoemission, the conduction edges of insulators other than silica lay 0.5 eV too low on silicon, on average, and 0.5 eV too high on germanium. Barriers for holes were 0.7 eV too high on average, and Al₂O₃'s and HfO₂'s on silicon 0.9 to 2.3 eV too high. Nine of the alloy channels weren't compared, SiGe among them. The channel's gap, which the barrier for electrons subtracts, is unchecked, as are the density, the permittivity and the bonds.", "properties": {}}, "caveats": ["The potential feels no long-range field, and it sets where the ions near the interface end up, and so the interface's dipole. Melting eight pairs again in r²SCAN moved their mean barriers by up to 0.7 eV, and the standard errors leave that out.", "A stack has a gap if r²SCAN gives it over 0.3 eV at its one k-point. The others are averaged in, and the mean is unsound if they are the majority.", "By our own rule, a cell is partly crystallised if its cations' strongest Bragg peak is over half a perfect crystal's. Glassy ones have 0.15 to 0.4 of it, and some lie between.", "The hybrid's gaps of these glasses can miss those of real films by about 2 eV either way. Silica's is 9.9 eV against a measured 8.9 (Afanas'ev and Stesmans, 2000)."], "why_null": "On silicon, melts by this potential put the conduction edges of Al₂O₃, AlN and ZrO₂ 0.9 to 1.7 eV below those from internal photoemission, so such melts' barriers are left null where the cations are mostly Al or mostly Zr.", "against_photoemission": "This very pair wasn't compared. In the check's AlN on Si, the insulator's conduction edge over the channel's valence edge is 1.70 eV below one group's measured value, and the barrier for holes is 0.53 eV below what follows from that group's gap of the insulator. Nitrogen moves the valence edge, and this design may miss by another amount.", "this_stack": {"electron_barrier_ev": null, "hole_barrier_ev": null, "r2scan_gap_at_one_k_point_ev": 0.8}, "mean_of_all_stacks": {"electron_barrier_ev": null, "hole_barrier_ev": null, "percent_with_a_gap": 60.0}, "partly_crystallised": false, "strongest_bragg_peak_of_the_cations": 0.176, "mean_atom_of_the_channel_faces": {"bonds_to_insulator_anions": 1.938, "bonds_to_insulator_cations": 0.25, "bonds_along_the_face": 0.0, "share_with_under_four_bonds": 0.062}, "largest_force_left_ev_angstrom": 0.084, "quench_ps": 13.8, "structure_from_learned_potential": {"lattice_angstrom": [[10.88, 0.0, 0.0], [0.0, 10.88, 0.0], [0.0, 0.0, 32.143]], "sites_fractional": [["Si", 0.9831, 0.9754, 0.4265], ["Si", 0.2715, 0.263, 0.4212], ["Si", 0.9606, 0.4866, 0.4268], ["Si", 0.299, 0.7483, 0.4282], ["Si", 0.4882, 0.9709, 0.4322], ["Si", 0.751, 0.2772, 0.4237], ["Si", 0.4714, 0.482, 0.4205], ["Si", 0.7686, 0.7652, 0.4223], ["Si", 0.1161, 0.3748, 0.3854], ["Si", 0.3796, 0.1139, 0.3832], ["Si", 0.1371, 0.87, 0.3869], ["Si", 0.3825, 0.6276, 0.3763], ["Si", 0.6185, 0.3773, 0.3792], ["Si", 0.87, 0.1227, 0.3852], ["Si", 0.6298, 0.8816, 0.3832], ["Si", 0.8746, 0.6275, 0.3789], ["Si", 0.9957, 0.2485, 0.3411], ["Si", 0.2492, 0.997, 0.3402], ["Si", 0.0084, 0.7515, 0.3402], ["Si", 0.2443, 0.4984, 0.3401], ["Si", 0.4984, 0.2438, 0.3389], ["Si", 0.7504, 0.0042, 0.3395], ["Si", 0.5075, 0.757, 0.3383], ["Si", 0.7481, 0.5015, 0.3381], ["Si", 0.125, 0.125, 0.2962], ["Si", 0.375, 0.375, 0.2962], ["Si", 0.125, 0.625, 0.2962], ["Si", 0.375, 0.875, 0.2962], ["Si", 0.625, 0.125, 0.2962], ["Si", 0.875, 0.375, 0.2962], ["Si", 0.625, 0.625, 0.2962], ["Si", 0.875, 0.875, 0.2962], ["Si", 0.0, 0.0, 0.2539], ["Si", 0.25, 0.25, 0.2539], ["Si", 0.0, 0.5, 0.2539], ["Si", 0.25, 0.75, 0.2539], ["Si", 0.5, 0.0, 0.2539], ["Si", 0.75, 0.25, 0.2539], ["Si", 0.5, 0.5, 0.2539], ["Si", 0.75, 0.75, 0.2539], ["Si", 0.125, 0.375, 0.2115], ["Si", 0.375, 0.125, 0.2115], ["Si", 0.125, 0.875, 0.2115], ["Si", 0.375, 0.625, 0.2115], ["Si", 0.625, 0.375, 0.2115], ["Si", 0.875, 0.125, 0.2115], ["Si", 0.625, 0.875, 0.2115], ["Si", 0.875, 0.625, 0.2115], ["Si", 0.0, 0.25, 0.1692], ["Si", 0.25, 0.0, 0.1692], ["Si", 0.0, 0.75, 0.1692], ["Si", 0.25, 0.5, 0.1692], ["Si", 0.5, 0.25, 0.1692], ["Si", 0.75, 0.0, 0.1692], ["Si", 0.5, 0.75, 0.1692], ["Si", 0.75, 0.5, 0.1692], ["Si", 0.125, 0.125, 0.1269], ["Si", 0.375, 0.375, 0.1269], ["Si", 0.125, 0.625, 0.1269], ["Si", 0.375, 0.875, 0.1269], ["Si", 0.625, 0.125, 0.1269], ["Si", 0.875, 0.375, 0.1269], ["Si", 0.625, 0.625, 0.1269], ["Si", 0.875, 0.875, 0.1269], ["Si", 0.0004, 0.0007, 0.0834], ["Si", 0.2463, 0.2473, 0.0816], ["Si", 0.0032, 0.494, 0.0868], ["Si", 0.2488, 0.753, 0.086], ["Si", 0.4967, 0.0082, 0.0822], ["Si", 0.7468, 0.2498, 0.0806], ["Si", 0.5031, 0.5015, 0.0853], ["Si", 0.7502, 0.7515, 0.0827], ["Si", 0.1079, 0.3659, 0.0406], ["Si", 0.3738, 0.1326, 0.0348], ["Si", 0.135, 0.8842, 0.041], ["Si", 0.3788, 0.6321, 0.0466], ["Si", 0.6237, 0.3896, 0.0377], ["Si", 0.8718, 0.1128, 0.0389], ["Si", 0.6268, 0.8853, 0.0414], ["Si", 0.8814, 0.6146, 0.0443], ["Si", 0.9611, 0.2556, 0.9929], ["Si", 0.2743, 0.9771, 0.9918], ["Si", 0.0529, 0.7066, 0.0146], ["Si", 0.2493, 0.5001, 0.0108], ["Si", 0.4666, 0.3013, 0.9938], ["Si", 0.7552, 0.9869, 0.9901], ["Si", 0.483, 0.7747, 0.0023], ["Si", 0.7818, 0.4872, 0.9942], ["O", 0.3733, 0.5972, 0.6193], ["Al", 0.5551, 0.9988, 0.6252], ["N", 0.2358, 0.6481, 0.4636], ["Al", 0.7272, 0.125, 0.7011], ["O", 0.2307, 0.9906, 0.62], ["N", 0.3042, 0.0563, 0.8212], ["N", 0.9446, 0.7136, 0.8854], ["N", 0.7352, 0.3689, 0.794], ["Al", 0.8105, 0.3447, 0.8509], ["Al", 0.656, 0.1183, 0.5019], ["N", 0.8342, 0.4852, 0.6201], ["Al", 0.0336, 0.1804, 0.7345], ["Al", 0.1553, 0.6134, 0.9319], ["N", 0.3554, 0.2291, 0.7307], ["N", 0.9479, 0.7858, 0.7156], ["Al", 0.0458, 0.4518, 0.5207], ["O", 0.2228, 0.2911, 0.8085], ["O", 0.7424, 0.958, 0.6845], ["Al", 0.7214, 0.5518, 0.8135], ["Al", 0.443, 0.6772, 0.7893], ["Al", 0.2351, 0.1099, 0.7019], ["Al", 0.3095, 0.5, 0.4784], ["N", 0.1387, 0.6203, 0.7508], ["O", 0.4704, 0.3211, 0.5305], ["Al", 0.7554, 0.6236, 0.6496], ["N", 0.0498, 0.8168, 0.5128], ["Al", 0.1948, 0.3257, 0.6464], ["Al", 0.5771, 0.4015, 0.4995], ["Al", 0.7943, 0.7171, 0.7397], ["Al", 0.1867, 0.4647, 0.8758], ["O", 0.6534, 0.1768, 0.5548], ["Al", 0.4746, 0.1127, 0.7131], ["N", 0.5863, 0.654, 0.8175], ["Al", 0.0745, 0.0481, 0.9276], ["Al", 0.6883, 0.9835, 0.7893], ["Al", 0.1806, 0.6363, 0.8052], ["N", 0.3503, 0.3911, 0.4356], ["N", 0.4622, 0.8587, 0.6284], ["O", 0.3573, 0.0062, 0.6941], ["O", 0.0704, 0.6048, 0.6428], ["O", 0.7221, 0.2458, 0.8902], ["N", 0.7221, 0.4754, 0.5249], ["N", 0.5019, 0.212, 0.8377], ["Al", 0.8148, 0.3528, 0.4974], ["N", 0.6991, 0.6866, 0.4614], ["Al", 0.0027, 0.2298, 0.5778], ["Al", 0.0215, 0.7676, 0.6588], ["Al", 0.8117, 0.8998, 0.6389], ["O", 0.0694, 0.7978, 0.5989], ["N", 0.857, 0.3799, 0.4421], ["O", 0.1873, 0.7499, 0.8972], ["N", 0.6777, 0.265, 0.4736], ["N", 0.8358, 0.3453, 0.9759], ["O", 0.7723, 0.1033, 0.8186], ["N", 0.1553, 0.0634, 0.7519], ["Al", 0.3625, 0.3935, 0.9276], ["O", 0.2134, 0.4391, 0.5202], ["N", 0.8099, 0.0413, 0.5163], ["Al", 0.9868, 0.7318, 0.5583], ["N", 0.2433, 0.3062, 0.8925], ["O", 0.2538, 0.1873, 0.4642], ["O", 0.6182, 0.1135, 0.754], ["Al", 0.3837, 0.9312, 0.9228], ["Al", 0.6376, 0.2284, 0.7993], ["Al", 0.3143, 0.2205, 0.8495], ["Al", 0.0755, 0.959, 0.6028], ["N", 0.5084, 0.0418, 0.4832], ["N", 0.9562, 0.2976, 0.5244], ["N", 0.1042, 0.8045, 0.8103], ["O", 0.7763, 0.8824, 0.7607], ["Al", 0.8808, 0.8836, 0.5008], ["Al", 0.7743, 0.0822, 0.5739], ["N", 0.346, 0.4024, 0.9835], ["N", 0.8714, 0.1892, 0.6145], ["N", 0.0121, 0.3343, 0.7568], ["Al", 0.3499, 0.1316, 0.5016], ["O", 0.701, 0.1041, 0.9624], ["N", 0.1132, 0.1959, 0.6759], ["N", 0.7038, 0.9426, 0.5975], ["N", 0.8176, 0.5062, 0.8616], ["Al", 0.0732, 0.4807, 0.7231], ["Al", 0.3559, 0.4113, 0.717], ["N", 0.394, 0.8812, 0.9777], ["N", 0.1557, 0.6214, 0.9876], ["O", 0.918, 0.4994, 0.7094], ["N", 0.5237, 0.2942, 0.9405], ["Al", 0.5445, 0.6942, 0.4828], ["O", 0.4691, 0.0515, 0.8968], ["Al", 0.9016, 0.1072, 0.8538], ["Al", 0.0649, 0.3493, 0.8106], ["Al", 0.9647, 0.1166, 0.6606], ["Al", 0.8007, 0.6172, 0.5005], ["Al", 0.8758, 0.9369, 0.7184], ["N", 0.7818, 0.5828, 0.9527], ["N", 0.5258, 0.7728, 0.537], ["Al", 0.2733, 0.7048, 0.7285], ["N", 0.3055, 0.5457, 0.9076], ["O", 0.4618, 0.0955, 0.591], ["N", 0.9766, 0.559, 0.4778], ["Al", 0.5929, 0.304, 0.6681], ["O", 0.3283, 0.8137, 0.7671], ["N", 0.4242, 0.8269, 0.4537], ["N", 0.8254, 0.7521, 0.5372], ["Al", 0.2191, 0.9286, 0.7886], ["N", 0.0419, 0.038, 0.4706], ["Al", 0.0097, 0.727, 0.764], ["Al", 0.1317, 0.9657, 0.5134], ["N", 0.3446, 0.3313, 0.6134], ["N", 0.0932, 0.5125, 0.8306], ["Al", 0.084, 0.6933, 0.4777], ["Al", 0.9392, 0.6037, 0.8376], ["N", 0.5761, 0.1316, 0.6686], ["Al", 0.3215, 0.8875, 0.655], ["N", 0.8958, 0.1052, 0.7165], ["N", 0.5713, 0.9245, 0.8215], ["Al", 0.854, 0.851, 0.9049], ["N", 0.9734, 0.9759, 0.8844], ["Al", 0.5872, 0.7888, 0.8539], ["Al", 0.3088, 0.0581, 0.5774], ["N", 0.809, 0.8673, 0.9604], ["Al", 0.0587, 0.3057, 0.9087], ["Al", 0.7133, 0.2596, 0.9479], ["Al", 0.4811, 0.7176, 0.5998], ["Al", 0.0645, 0.8203, 0.8665], ["Al", 0.683, 0.7874, 0.5667], ["Al", 0.4635, 0.0339, 0.8394], ["N", 0.7485, 0.3022, 0.6932], ["N", 0.8642, 0.6436, 0.7877], ["N", 0.4043, 0.5871, 0.7411], ["N", 0.6387, 0.6463, 0.6032], ["N", 0.2263, 0.9975, 0.9402], ["Al", 0.7024, 0.7301, 0.9481], ["O", 0.4377, 0.8097, 0.8865], ["N", 0.9697, 0.2646, 0.8547], ["O", 0.5565, 0.7032, 0.966], ["Al", 0.5542, 0.1962, 0.8933], ["N", 0.0497, 0.0674, 0.5583], ["Al", 0.842, 0.382, 0.7377], ["N", 0.2287, 0.7607, 0.6765], ["Al", 0.2536, 0.3444, 0.5656], ["O", 0.0129, 0.5687, 0.5589], ["N", 0.2974, 0.9741, 0.5264], ["N", 0.6067, 0.3656, 0.6115], ["O", 0.8583, 0.7437, 0.6383], ["N", 0.4865, 0.5335, 0.4746], ["Al", 0.9598, 0.1273, 0.5085], ["N", 0.6907, 0.6392, 0.7035], ["N", 0.9733, 0.9548, 0.6476], ["Al", 0.6985, 0.4937, 0.5828], ["Al", 0.518, 0.2494, 0.5783], ["Al", 0.8928, 0.5576, 0.9115], ["O", 0.6998, 0.7924, 0.8938], ["N", 0.2151, 0.4531, 0.6863], ["Al", 0.3349, 0.6884, 0.8809], ["Al", 0.451, 0.4507, 0.6284], ["N", 0.0193, 0.1917, 0.9479], ["O", 0.275, 0.1939, 0.5477], ["N", 0.4932, 0.4298, 0.6843], ["Al", 0.5459, 0.5697, 0.7105], ["N", 0.0518, 0.4783, 0.916], ["Al", 0.2314, 0.6051, 0.6525], ["Al", 0.8018, 0.3308, 0.6383], ["N", 0.098, 0.358, 0.598], ["Al", 0.2691, 0.1671, 0.7767], ["Al", 0.9994, 0.5, 0.6092], ["O", 0.3266, 0.6471, 0.8277], ["Al", 0.4345, 0.8937, 0.5098], ["N", 0.8789, 0.8619, 0.4433]]}, "structure_after_r2scan": {"lattice_angstrom": [[10.88, 0.0, 0.0], [0.0, 10.88, 0.0], [0.0, 0.0, 32.143]], "sites_fractional": [["Si", 0.9837, 0.9742, 0.426], ["Si", 0.2705, 0.2617, 0.4204], ["Si", 0.9597, 0.4835, 0.4266], ["Si", 0.2964, 0.7477, 0.4276], ["Si", 0.4867, 0.9705, 0.4314], ["Si", 0.7478, 0.2763, 0.4241], ["Si", 0.4704, 0.4806, 0.4201], ["Si", 0.7702, 0.7639, 0.4216], ["Si", 0.1153, 0.3738, 0.3858], ["Si", 0.3793, 0.1136, 0.3825], ["Si", 0.1373, 0.8708, 0.3869], ["Si", 0.3811, 0.627, 0.3761], ["Si", 0.6184, 0.377, 0.3792], ["Si", 0.8681, 0.1216, 0.3859], ["Si", 0.6306, 0.8816, 0.3835], ["Si", 0.8749, 0.6254, 0.379], ["Si", 0.9945, 0.2484, 0.3411], ["Si", 0.2495, 0.9969, 0.3396], ["Si", 0.008, 0.7507, 0.34], ["Si", 0.2435, 0.497, 0.3397], ["Si", 0.4987, 0.2437, 0.3385], ["Si", 0.7502, 0.0038, 0.3392], ["Si", 0.5069, 0.7566, 0.3382], ["Si", 0.7483, 0.5006, 0.3377], ["Si", 0.125, 0.125, 0.2962], ["Si", 0.375, 0.375, 0.2962], ["Si", 0.125, 0.625, 0.2962], ["Si", 0.375, 0.875, 0.2962], ["Si", 0.625, 0.125, 0.2962], ["Si", 0.875, 0.375, 0.2962], ["Si", 0.625, 0.625, 0.2962], ["Si", 0.875, 0.875, 0.2962], ["Si", 0.0, 0.0, 0.2539], ["Si", 0.25, 0.25, 0.2539], ["Si", 0.0, 0.5, 0.2539], ["Si", 0.25, 0.75, 0.2539], ["Si", 0.5, 0.0, 0.2539], ["Si", 0.75, 0.25, 0.2539], ["Si", 0.5, 0.5, 0.2539], ["Si", 0.75, 0.75, 0.2539], ["Si", 0.125, 0.375, 0.2115], ["Si", 0.375, 0.125, 0.2115], ["Si", 0.125, 0.875, 0.2115], ["Si", 0.375, 0.625, 0.2115], ["Si", 0.625, 0.375, 0.2115], ["Si", 0.875, 0.125, 0.2115], ["Si", 0.625, 0.875, 0.2115], ["Si", 0.875, 0.625, 0.2115], ["Si", 0.0, 0.25, 0.1692], ["Si", 0.25, 0.0, 0.1692], ["Si", 0.0, 0.75, 0.1692], ["Si", 0.25, 0.5, 0.1692], ["Si", 0.5, 0.25, 0.1692], ["Si", 0.75, 0.0, 0.1692], ["Si", 0.5, 0.75, 0.1692], ["Si", 0.75, 0.5, 0.1692], ["Si", 0.125, 0.125, 0.1269], ["Si", 0.375, 0.375, 0.1269], ["Si", 0.125, 0.625, 0.1269], ["Si", 0.375, 0.875, 0.1269], ["Si", 0.625, 0.125, 0.1269], ["Si", 0.875, 0.375, 0.1269], ["Si", 0.625, 0.625, 0.1269], ["Si", 0.875, 0.875, 0.1269], ["Si", 0.0, 0.0011, 0.0837], ["Si", 0.2463, 0.247, 0.0818], ["Si", 0.0036, 0.494, 0.0867], ["Si", 0.249, 0.7517, 0.0858], ["Si", 0.4975, 0.007, 0.0822], ["Si", 0.7471, 0.2494, 0.0807], ["Si", 0.5031, 0.5011, 0.0851], ["Si", 0.7503, 0.7516, 0.0831], ["Si", 0.1062, 0.3638, 0.0406], ["Si", 0.3734, 0.1317, 0.0348], ["Si", 0.1334, 0.8846, 0.0408], ["Si", 0.3788, 0.6313, 0.0461], ["Si", 0.6245, 0.389, 0.0373], ["Si", 0.8712, 0.1122, 0.0386], ["Si", 0.6267, 0.8831, 0.0411], ["Si", 0.879, 0.6143, 0.0443], ["Si", 0.9602, 0.2545, 0.9931], ["Si", 0.2754, 0.9761, 0.9922], ["Si", 0.0521, 0.705, 0.0157], ["Si", 0.2478, 0.4978, 0.0119], ["Si", 0.4649, 0.2999, 0.9944], ["Si", 0.7538, 0.9872, 0.9903], ["Si", 0.4837, 0.7725, 0.0021], ["Si", 0.7815, 0.4872, 0.9941], ["O", 0.3743, 0.5936, 0.6192], ["Al", 0.555, 0.9955, 0.6257], ["N", 0.2327, 0.6484, 0.4634], ["Al", 0.7279, 0.1226, 0.7015], ["O", 0.2317, 0.9868, 0.6193], ["N", 0.3039, 0.0531, 0.8213], ["N", 0.9448, 0.7121, 0.8845], ["N", 0.7342, 0.3669, 0.7939], ["Al", 0.8101, 0.3419, 0.8513], ["Al", 0.6527, 0.119, 0.5017], ["N", 0.8347, 0.4832, 0.6199], ["Al", 0.0349, 0.1782, 0.7345], ["Al", 0.1558, 0.6115, 0.9326], ["N", 0.3558, 0.2262, 0.7304], ["N", 0.9485, 0.7829, 0.7152], ["Al", 0.0468, 0.4513, 0.5202], ["O", 0.2231, 0.287, 0.8084], ["O", 0.7444, 0.957, 0.6841], ["Al", 0.7227, 0.5507, 0.8138], ["Al", 0.4426, 0.676, 0.7896], ["Al", 0.2358, 0.1083, 0.702], ["Al", 0.3083, 0.5009, 0.4774], ["N", 0.139, 0.6175, 0.7509], ["O", 0.4707, 0.3497, 0.5378], ["Al", 0.756, 0.6214, 0.6493], ["N", 0.0494, 0.8134, 0.5128], ["Al", 0.1971, 0.323, 0.6457], ["Al", 0.5745, 0.4071, 0.5006], ["Al", 0.7937, 0.7164, 0.7399], ["Al", 0.1855, 0.464, 0.8762], ["O", 0.6471, 0.1761, 0.5548], ["Al", 0.4748, 0.1087, 0.7137], ["N", 0.5871, 0.653, 0.8173], ["Al", 0.0748, 0.0453, 0.9284], ["Al", 0.6901, 0.9814, 0.7898], ["Al", 0.1812, 0.6349, 0.8054], ["N", 0.3518, 0.3873, 0.4362], ["N", 0.4627, 0.855, 0.6285], ["O", 0.3572, 0.0034, 0.6942], ["O", 0.071, 0.602, 0.6424], ["O", 0.7188, 0.2476, 0.8903], ["N", 0.7231, 0.4771, 0.5249], ["N", 0.4997, 0.2099, 0.8379], ["Al", 0.813, 0.3531, 0.4975], ["N", 0.7, 0.6889, 0.4616], ["Al", 0.0033, 0.2298, 0.5777], ["Al", 0.0212, 0.7648, 0.6582], ["Al", 0.8121, 0.8986, 0.6383], ["O", 0.068, 0.7964, 0.5989], ["N", 0.8559, 0.3771, 0.4422], ["O", 0.1872, 0.7467, 0.8968], ["N", 0.6725, 0.2679, 0.4744], ["N", 0.8356, 0.345, 0.9754], ["O", 0.7755, 0.0991, 0.8188], ["N", 0.1563, 0.0607, 0.7519], ["Al", 0.3615, 0.3912, 0.9283], ["O", 0.2144, 0.4376, 0.5196], ["N", 0.8074, 0.0414, 0.5164], ["Al", 0.9876, 0.729, 0.5578], ["N", 0.2413, 0.305, 0.8925], ["O", 0.2492, 0.1821, 0.4626], ["O", 0.6181, 0.1115, 0.7547], ["Al", 0.3845, 0.9297, 0.9235], ["Al", 0.635, 0.2275, 0.7999], ["Al", 0.3137, 0.2182, 0.8499], ["Al", 0.0756, 0.9574, 0.6028], ["N", 0.5044, 0.0405, 0.4834], ["N", 0.9553, 0.2971, 0.5246], ["N", 0.105, 0.8015, 0.81], ["O", 0.7771, 0.8814, 0.7601], ["Al", 0.8827, 0.8839, 0.5003], ["Al", 0.7702, 0.0822, 0.5733], ["N", 0.3441, 0.4002, 0.9841], ["N", 0.8699, 0.1884, 0.6141], ["N", 0.0126, 0.332, 0.7568], ["Al", 0.3426, 0.1179, 0.4988], ["O", 0.6983, 0.1032, 0.962], ["N", 0.1136, 0.194, 0.6759], ["N", 0.7033, 0.9408, 0.5973], ["N", 0.8193, 0.5039, 0.8611], ["Al", 0.0736, 0.4782, 0.723], ["Al", 0.3554, 0.4094, 0.7174], ["N", 0.3947, 0.8805, 0.9782], ["N", 0.1559, 0.6213, 0.9882], ["O", 0.919, 0.4954, 0.709], ["N", 0.521, 0.2932, 0.9406], ["Al", 0.5444, 0.6944, 0.4813], ["O", 0.4692, 0.0499, 0.897], ["Al", 0.9039, 0.1045, 0.8539], ["Al", 0.0653, 0.347, 0.8108], ["Al", 0.9639, 0.1165, 0.6603], ["Al", 0.8021, 0.6171, 0.4998], ["Al", 0.8782, 0.935, 0.7177], ["N", 0.7808, 0.5824, 0.9522], ["N", 0.5252, 0.7698, 0.5371], ["Al", 0.2737, 0.7015, 0.7285], ["N", 0.3047, 0.543, 0.9081], ["O", 0.4617, 0.0936, 0.5926], ["N", 0.9751, 0.5575, 0.4775], ["Al", 0.5923, 0.3005, 0.6697], ["O", 0.3289, 0.8106, 0.7671], ["N", 0.4237, 0.8261, 0.453], ["N", 0.8263, 0.7518, 0.5371], ["Al", 0.2198, 0.9255, 0.7888], ["N", 0.0382, 0.0341, 0.4717], ["Al", 0.01, 0.7243, 0.7638], ["Al", 0.1286, 0.9618, 0.514], ["N", 0.3481, 0.3271, 0.6139], ["N", 0.0939, 0.51, 0.8302], ["Al", 0.0788, 0.6952, 0.4749], ["Al", 0.9405, 0.6019, 0.8376], ["N", 0.5765, 0.1282, 0.6696], ["Al", 0.3219, 0.8845, 0.6549], ["N", 0.8966, 0.1035, 0.7164], ["N", 0.5714, 0.923, 0.8212], ["Al", 0.8547, 0.8485, 0.9049], ["N", 0.9758, 0.973, 0.884], ["Al", 0.5879, 0.7879, 0.854], ["Al", 0.3117, 0.0544, 0.5769], ["N", 0.8078, 0.8687, 0.9598], ["Al", 0.0583, 0.3051, 0.9092], ["Al", 0.7094, 0.2593, 0.9489], ["Al", 0.4816, 0.7155, 0.5989], ["Al", 0.0653, 0.8181, 0.8666], ["Al", 0.6835, 0.7855, 0.5661], ["Al", 0.4636, 0.031, 0.8401], ["N", 0.749, 0.2989, 0.6935], ["N", 0.8646, 0.6424, 0.7876], ["N", 0.4045, 0.5847, 0.7414], ["N", 0.639, 0.644, 0.6031], ["N", 0.2274, 0.9966, 0.9401], ["Al", 0.7021, 0.7302, 0.9483], ["O", 0.4374, 0.8087, 0.8862], ["N", 0.9701, 0.2624, 0.8544], ["O", 0.555, 0.7027, 0.9647], ["Al", 0.5524, 0.1957, 0.8939], ["N", 0.0504, 0.0668, 0.5586], ["Al", 0.8426, 0.3786, 0.7377], ["N", 0.2291, 0.7575, 0.6764], ["Al", 0.2672, 0.3436, 0.5636], ["O", 0.0136, 0.5662, 0.559], ["N", 0.2947, 0.968, 0.5264], ["N", 0.6119, 0.3614, 0.6136], ["O", 0.8577, 0.7427, 0.6383], ["N", 0.4851, 0.5354, 0.4738], ["Al", 0.9578, 0.1273, 0.5084], ["N", 0.6896, 0.6398, 0.7031], ["N", 0.973, 0.954, 0.6477], ["Al", 0.6992, 0.4926, 0.5825], ["Al", 0.5146, 0.2501, 0.5801], ["Al", 0.8923, 0.5567, 0.9115], ["O", 0.7015, 0.7896, 0.8932], ["N", 0.2156, 0.4507, 0.6862], ["Al", 0.3356, 0.6857, 0.8816], ["Al", 0.4537, 0.448, 0.6288], ["N", 0.0178, 0.1895, 0.9476], ["O", 0.2889, 0.1918, 0.5459], ["N", 0.4937, 0.4282, 0.685], ["Al", 0.5462, 0.5682, 0.711], ["N", 0.0515, 0.4777, 0.9157], ["Al", 0.2314, 0.602, 0.6523], ["Al", 0.7946, 0.3292, 0.6371], ["N", 0.1021, 0.3561, 0.5976], ["Al", 0.2702, 0.1636, 0.7768], ["Al", 0.0006, 0.4962, 0.6089], ["O", 0.3273, 0.6448, 0.828], ["Al", 0.4332, 0.8898, 0.5095], ["N", 0.8844, 0.8562, 0.443]]}, "definitions": "The barrier for holes is the channel's valence edge less the insulator's, and that for electrons is the insulator's conduction edge less the channel's. By our own rule, the glass's valence edge passes over one filled level for every 20 anions, which in oxides usually puts it 0.2 to 0.7 eV under the highest, and with nitrogen can put it further. Its conduction edge passes over up to as many empty levels that are spread over fewer than ten atoms.", "run_times": ["r²SCAN and HSE06 on the channel's crystal in our DFT code (8 atoms): 26 s on 16 vCPUs (Intel Xeon).", "melt, quench and vibrations of the glass with PET-MAD, 6 runs (135 atoms): 2,981 to 3,969 s each on 4 vCPUs (AMD EPYC).", "r²SCAN relaxation of the glass in our DFT code, 6 runs (135 atoms): 101 to 313 s each on 16 vCPUs (AMD EPYC, Intel Xeon).", "levels of the glass in our DFT code, once with HSE06 and twice with dielectric-dependent PBE0, 6 runs (135 atoms): 125 to 267 s each on 16 vCPUs (AMD EPYC).", "melt and quench of the insulator on the channel with PET-MAD, 10 runs (256 atoms): 643 to 3,160 s each on 16 vCPUs (AMD EPYC, Intel Xeon).", "r²SCAN relaxation of the stack in our DFT code, 10 runs (256 atoms): 83 to 354 s each on 16 vCPUs (AMD EPYC, Intel Xeon)."]}